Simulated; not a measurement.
{"formula": "Mn6O5F7", "space_group": "Amm2", "property": "plasma frequency and Fermi velocity", "method": {"name": "r²SCAN+U (U = 1.7 eV on Mn)", "program": "The DFT code and BoltzTraP2 26.3.1", "known_error": "In our tests on 28 metals, its plasma frequencies missed the measured ones by 13% in the median and were mostly too high, most of all in the magnets Fe and FeSn, at 1.7 and 2.6 times the measured."}, "notes": ["BoltzTraP2 interpolated the bands from 240 irreducible k-points. The sums over the Fermi surface are at 300 K, without spin–orbit coupling. The plasma frequency is Drude's, unscreened. All electrons are taken to have one mean free path λ, which isn't calculated. Correlations that make electrons heavier are left out.", "These figures depend on the U, and this method can leave a real Mott insulator metallic.", "These are the figures of the magnetic order that is given, and can change much with that order.", "The remaining notes are on the crystal's structure and ground state.", "r²SCAN+U can choose the wrong magnetic order, or give one to a crystal that really has none."], "caution": "Some of these results are doubtful; see the notes after them.", "structure": {"cell": {"a": 9.193, "b": 7.145, "c": 6.257}, "sites": [["Mn", "2a", 0, 0, 0], ["Mn", "2b", 0.5, 0, 0.471], ["Mn", "4c", 0.1762, 0, 0.4695], ["Mn", "4c", 0.3351, 0, 0.9705], ["O", "2a", 0, 0, 0.2923], ["O", "4c", 0.3355, 0, 0.6689], ["O", "4c", 0.3367, 0, 0.2715], ["F", "2a", 0, 0, 0.6831], ["F", "4e", 0.5, 0.1879, 0.97], ["F", "8f", 0.1644, 0.1894, 0.9776]], "relaxed_in": "r²SCAN+U (U = 1.7 eV on Mn)", "starting_structure": "a calculated one from the Materials Project"}, "values": {"plasma_frequency_eV": 1.5, "rms_fermi_velocity_1e5_m_per_s": 2.81, "resistivity_times_mean_free_path_1e-16_ohm_m2": 69.6, "lowest_plasma_frequency_eV": 0.12, "highest_plasma_frequency_eV": 2.03, "resistivity_times_mean_free_path_along_best_axis_1e-16_ohm_m2": 34.1, "resistivity_times_mean_free_path_along_worst_axis_1e-16_ohm_m2": null}, "ground_state": {"method": "r²SCAN+U", "program": "dft", "energy_above_hull_meV_per_atom": 38, "magnetic_order": "antiferromagnetic", "kind_of_order_is_decided_in_this_method": false}, "notes_on_the_results": {"notes": ["The plasma frequency is 2.03 eV along c, 1.62 along a and 0.12 along b, with a root mean square of 1.50. On their own k-mesh, these sums have 0.12 states per eV and atom at the Fermi level.", "The resistivity times λ is 34.1 × 10⁻¹⁶ Ω m² along c, 75.0 along a and 2200 along b, with a harmonic mean of 69.6. A product of over 999 isn't given as a value, since it is only rough, and the k-mesh's noise can make it far too low.", "A plasma frequency under 0.2 eV may be mostly the k-mesh's noise.", "The remaining notes are on the crystal's structure and ground state.", "The magnetic order is undecided, since the lowest states are too close to rank with confidence.", "The crystal comes out as a metal with its U, which suits insulators: a U favours moments, and an order of charges or orbitals that would open a gap can be missed."]}, "run_times": {"this_property": ["r²SCAN+U single point with band energies, 5 runs (36 atoms, 240 k-points, spin-polarised): from 1.7 min (bands at 42 k-points) to 5.8 min (bands at 320 k-points) on 16 vCPUs (AMD EPYC), summing to 19 min.", "BoltzTraP2, band interpolation and Boltzmann transport, 3 runs (36 atoms, 6 bands): from 2 s (42 irreducible k-points) to 4 s (240 irreducible k-points) on 4 vCPUs (Intel Xeon), summing to 8 s.", "Together these used 5.0 vCPU-hours."]}}